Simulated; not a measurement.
{"formula": "BSe", "space_group": "Fmm2", "property": "band gap under pressure", "method": {"name": "r²SCAN+rVV10, from cells of slightly less and more volume with the shape and atoms relaxed, at 0 K", "program": "dft", "known_error": "In our tests of r²SCAN on nine mostly stiff crystals without moments, the gap's dE/d ln V was on average 1.0 eV from the measured one and its dE/dP 7 meV per GPa, though a soft crystal's error per GPa can be many times that."}, "notes": ["Its molecules, chains or layers are only weakly bound to one another, so the modulus, and any slope per GPa, is rough.", "The remaining notes are on the crystal's structure and ground state.", "The gap in r²SCAN+rVV10 is typically 20 to 30% too narrow, by our tests."], "caution": "Some of these results are doubtful; see the notes after them.", "values": {"gap_slope_with_pressure_meV_per_GPa": -180, "gap_slope_with_log_volume_eV": 5.25, "least_direct_gap_slope_with_log_volume_eV": null, "hydrostatic_bulk_modulus_GPa": 29.3}, "structure": {"cell": {"a": 3.239, "b": 14.529, "c": 5.601}, "sites": [["B", "8c", 0, 0.0588, 0], ["Se", "8c", 0, 0.1233, 0.3335]], "relaxed_in": "r²SCAN+rVV10", "starting_structure": "a calculated one from the Alexandria database"}, "ground_state": {"method": "r²SCAN+rVV10", "program": "dft", "energy_above_hull_meV_per_atom": 33, "band_gap_eV": 2.09, "magnetic_order": "none"}, "notes_on_the_results": {"notes": ["With 2% less and more volume (steps of 0.02 in ln V), and the shape and atoms relaxed, the pressure changes by +0.67 and −0.50 GPa, which is a bulk modulus of 29.3 GPa. Each 1% of volume changes a by 0.06%, b by 0.85% and c by 0.09%.", "The r²SCAN+rVV10 gap changes by −110 meV when squeezed and by +100 meV when stretched, so dE/d ln V is 5.25 eV and dE/dP is −179.6 meV per GPa.", "The least direct gap changes by −60 meV when squeezed and by +51 meV when stretched. Those make no single slope. The squeezed side alone gives a dE/d ln V of 2.99 eV and the stretched side 2.57, and neither counts as a result.", "In this method a strain lowers the structure's energy, so it is mechanically unstable, and these results are for it with its symmetry kept.", "The remaining notes are on the crystal's structure and ground state.", "The crystal lies 33 meV per atom above another structure of this formula, one from our own calculations in space group C2/m."]}, "run_times": {"this_property": ["r²SCAN+rVV10 relaxation in a fixed cell, 5 runs (4 atoms, 576 k-points): from 14 s (1 step) to 54 s (4 steps) on 4 vCPUs (Intel Xeon), summing to 2.5 min.", "r²SCAN+rVV10 relaxation in a fixed cell (4 atoms, 576 k-points, 3 steps): 17 s on 16 vCPUs (Intel Xeon).", "r²SCAN+rVV10 single point with band energies, 3 runs (4 atoms, 147 k-points): from 10 s (bands at 90 k-points) to 10 s (bands at 86 k-points) on 4 vCPUs (Intel Xeon), summing to 30 s.", "Together these used 17 vCPU-minutes."]}}